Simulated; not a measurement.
{"formula": "YF3", "space_group": "P6_3/m", "property": "large polarons", "method": {"name": "r²SCAN, by Fröhlich's model and Feynman's solution of it, from the band masses, the Born charges and the vibrations at Γ", "program": "dft", "known_error": "In our tests on six simple semiconductors and halides, the electrons' coupling lay within 20% of the value that follows from measurements in five (listed by Devreese, arXiv:cond-mat/0004497) and was half of it in CuCl (whose measured phonon we took from memory), and holes, edges of d or f bands and compounds of Pb, Bi or Po weren't tested."}, "notes": ["Masses are in electron masses, at the polar phonons' energy from each band edge, and α is the Fröhlich coupling. The model leaves out short-range forces, which can trap a carrier whatever its α.", "The remaining notes are on the crystal's structure and ground state.", "The gap of a halide in r²SCAN is typically 25 to 35% too narrow, by our tests."], "values": {"electron_frohlich_coupling": 5.99, "electron_polaron_binding_meV": null, "electron_polaron_mass_m_e": null, "hole_frohlich_coupling": 7.74, "hole_polaron_binding_meV": null, "hole_polaron_mass_m_e": null, "mean_longitudinal_polar_phonon_meV": 59}, "structure": {"cell": {"a": 5.872, "c": 3.576}, "sites": [["Y", "2c", "1/3", "2/3", 0.25], ["F", "6h", 0.4053, 0.0855, 0.25]], "relaxed_in": "r²SCAN", "starting_structure": "a calculated one from the Open Quantum Materials Database"}, "ground_state": {"method": "r²SCAN", "program": "dft", "energy_above_hull_meV_per_atom": 18, "magnetic_order": "none"}, "notes_on_the_results": {"notes": ["ε∞ is 2.37 and ε₀ is 7.25, and 1/ε∞ − 1/ε₀, as a mean over directions, is 0.282. The longitudinal polar modes that screen most lie at about 60 meV.", "Electrons, at Γ: the conductivity mass is 2.0, and α uses ⟨√m⟩² = 2.0. Summed over the polar modes, α is 5.99, and with a mean phonon of 59 meV the length √(ħ/2mω) is 5.7 Å. The polaron is bound by 398 meV, and its mass is 13. The polaron's binding and mass count as no value, since so strongly coupled a carrier may well trap itself and hop, which a large polaron's model doesn't describe.", "Holes, at M: the conductivity mass is 3.2, and α uses ⟨√m⟩² = 3.3. Summed over the polar modes, α is 7.74, and with a mean phonon of 59 meV the length √(ħ/2mω) is 4.4 Å. The polaron is bound by 550 meV, and its mass is 97. The polaron's binding and mass count as no value, since so strongly coupled a carrier may well trap itself and hop, which a large polaron's model doesn't describe.", "The remaining notes are on the crystal's structure and ground state.", "The crystal lies 18 meV per atom above another structure of this formula, a measured one (COD 4124705) in space group Pnma."]}, "run_times": {"this_property": ["r²SCAN DFPT Γ-point phonons, permittivity and Born charges with their ground state (8 atoms, 112 k-points, further k-points of its own for the field's response): 13 s on 16 vCPUs (AMD EPYC).", "r²SCAN single point with band energies, 4 runs (8 atoms, 112 k-points): from 5 s (bands at 21 k-points) to 7 s (bands at 49 k-points) on 4 vCPUs (AMD EPYC), summing to 23 s.", "Together these used 5.0 vCPU-minutes."]}}